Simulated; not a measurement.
{"formula": "BaCo3V2O8(OH)2", "space_group": "R-3m", "property": "altermagnetism and spin splitting", "method": {"name": "r²SCAN+U (U = 2.3 eV on Co and 1 eV on V)", "program": "dft", "known_error": "Its classing of a given order agreed with a second analysis for all 137 antiferromagnets in our tests, so it is as sure as the calculated order and structure."}, "notes": ["These values belong to the calculated collinear order, which may well not be the real one, and another order would have others.", "The remaining notes are on the crystal's structure and ground state.", "In our tests on oxides, the gap in r²SCAN with a U missed measured ones by 0.5 eV on average, and was about as often too wide as too narrow.", "r²SCAN+U can choose the wrong magnetic order, or give one to a crystal that really has none."], "structure": {"cell": {"a": 5.911, "c": 21.1}, "sites": [["Ba", "3a", 0, 0, 0], ["Co", "9d", 0.5, 0, 0.5], ["V", "6c", 0, 0, 0.4134], ["O", "6c", 0, 0, 0.2126], ["O", "6c", 0, 0, 0.3345], ["O", "18h", 0.162, 0.838, 0.5612], ["H", "6c", 0, 0, 0.2596]], "relaxed_in": "r²SCAN+U (U = 2.3 eV on Co and 1 eV on V)", "starting_structure": "a measured one from the Crystallography Open Database"}, "values": {"is_altermagnet": false, "largest_spin_moment_within_a_sphere_μB": 2.54}, "ground_state": {"method": "r²SCAN+U", "program": "dft", "energy_above_hull_meV_per_atom": 0, "magnetic_order": "antiferromagnetic"}, "notes_on_the_results": {"notes": ["In the calculated order, spins are opposed in 2/3 of the Co–Co pairs at 2.96 Å. The real crystal's pattern can be another.", "It isn't an altermagnet, since a translation takes one spin's atoms to the other's, which makes the two spins' bands the same at every k-point. None of the orders that were searched is one."]}}